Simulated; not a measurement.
{"material": "W(110) on W₅Si₃(101) (W₅Si₃ structure)", "family": "metal films on silicides and a germanide", "design": {"metal": "W(110)", "substrate": "W5Si3(101)"}, "interface": "W(110) on W₅Si₃(101) (W₅Si₃ structure)", "metal_structure": "bcc", "model": "A clean film on a clean face, at 0 K. It is strained to a common cell with at least six of its atoms to a layer, and never to a smaller one or a multiple of that, even where the two lattices match, so it usually meets the face at many different sites. The work of adhesion is the work to part them, or twice the metal's surface energy if that is less. The contact angle follows from it by the Young–Dupré equation.", "method": "r²SCAN+rVV10 with PAW at 450 eV, in the DFT code. The learned potential PET-MAD searched for the face's reconstruction and the film's placing, and DFT relaxed the lowest that it found, with the ceramic's lower half held and the film's outer layers rigid. There is no dipole correction. Each material's crystal and surface energy, and an insulator's band edges, were calculated once beforehand, and aren't among this design's timed runs.", "check_against_measurements": {"summary": "No measurement of wetting was found for these crystals, so the values are unchecked. On insulating oxides and halides, the same method's changes were 0.73 J/m² off, against 0.84 for predicting none.", "properties": {}}, "work_of_adhesion_J_per_m2": 5.12, "work_to_part_J_per_m2": 5.12, "work_to_part_before_sides_relax_J_per_m2": 5.89, "work_to_part_by_PET_MAD_J_per_m2": 4.43, "given_back_as_sides_relax_J_per_m2": {"film": 0.3, "ceramic": 0.47}, "contact_angle_degrees": 72, "metal_surface_energy_J_per_m2": 3.91, "ceramic_surface_energy_mean_of_both_faces_J_per_m2": 2.68, "first_layer_above_highest_ceramic_atom_angstrom": 1.97, "first_layer_to_nearest_ceramic_atom": {"W–W": {"least_angstrom": 2.46, "mean_angstrom": 2.82, "film_atoms": 14, "film_atoms_near_the_least": 8, "near_means_within_angstrom": 0.35}, "W–Si": {"least_angstrom": 2.45, "mean_angstrom": 2.86, "film_atoms": 14, "film_atoms_near_the_least": 9, "near_means_within_angstrom": 0.35}}, "in_the_top_angstrom_of_a_cell_of_the_bare_face": "4 W and 3 Si", "area_angstrom2": 103.6, "film_principal_strains": [0.0549, -0.0071], "angle_as_laid_between_film_shortest_in_plane_bond_and_face_shortest_repeat_degrees": 20.8, "k_mesh": [4, 2, 1], "crystals": ["W₅Si₃ is indexed in I4/mcm, with a = 9.601 Å, c = 4.930 Å, as DFT relaxed it. It started from the Materials Project's entry mp-31219, which PET-MAD relaxed first."], "structure_relaxed_by_PET_MAD": {"cell_angstrom": [[7.222, 0.0, 0.0], [-1.683, 14.346, 0.0], [0.0, 0.0, 26.998]], "elements": ["W", "W", "Si", "Si", "W", "W", "Si", "Si", "W", "W", "W", "W", "Si", "Si", "W", "W", "W", "W", "Si", "Si", "W", "W", "Si", "Si", "W", "W", "W", "W", "Si", "Si", "W", "W", "W", "W", "Si", "Si", "W", "W", "Si", "Si", "W", "W", "W", "W", "Si", "Si", "W", "W", "W", "W", "Si", "Si", "W", "W", "Si", "Si", "W", "W", "W", "W", "Si", "Si", "W", "W", "W", "W", "W", "W", "W", "W", "W", "W", "W", "W", "W", "W", "W", "W", "W", "W", "W", "W", "W", "W", "W", "W", "W", "W", "W", "W", "W", "W", "W", "W", "W", "W", "W", "W", "W", "W", "W", "W", "W", "W", "W", "W", "W", "W", "W", "W", "W", "W", "W", "W", "W", "W", "W", "W", "W", "W"], "positions_angstrom": [[3.711, 0.291, 5.5], [2.869, 7.464, 5.5], [0.559, 3.776, 5.663], [-0.282, 10.949, 5.663], [6.443, 1.521, 5.99], [5.602, 8.694, 5.99], [4.192, 2.75, 5.598], [3.351, 9.923, 5.598], [0.414, 6.308, 5.789], [-0.427, 13.481, 5.789], [2.89, 4.861, 6.21], [2.048, 12.034, 6.21], [5.059, 6.233, 5.819], [4.217, 13.406, 5.819], [1.922, 1.857, 6.641], [1.081, 9.03, 6.641], [5.704, 4.172, 7.206], [4.862, 11.345, 7.206], [1.93, 6.823, 7.795], [1.088, 13.996, 7.795], [4.795, 1.151, 7.948], [3.953, 8.324, 7.948], [3.437, 3.334, 8.071], [2.595, 10.507, 8.071], [-0.639, 6.922, 8.001], [-1.481, 14.095, 8.001], [1.049, 4.452, 8.242], [0.208, 11.625, 8.242], [-0.186, 2.312, 8.461], [-1.028, 9.485, 8.461], [3.961, 5.775, 8.833], [3.12, 12.948, 8.833], [2.041, 1.675, 9.479], [1.217, 8.832, 9.485], [6.189, 5.173, 9.882], [5.335, 12.335, 9.885], [4.934, 3.0, 10.148], [4.087, 10.169, 10.079], [2.606, 4.054, 10.342], [1.719, 11.286, 10.248], [6.584, 0.511, 10.285], [5.868, 7.704, 10.329], [1.264, 6.225, 10.322], [0.356, 13.452, 10.331], [4.09, 0.658, 10.586], [3.312, 7.792, 10.437], [0.266, 3.352, 10.963], [-0.591, 10.464, 10.957], [4.099, 5.631, 11.608], [3.183, 12.787, 11.63], [1.001, 1.236, 12.072], [0.071, 8.604, 12.574], [3.135, 2.622, 12.548], [2.233, 9.892, 12.248], [1.779, 4.795, 12.814], [0.625, 11.632, 12.905], [5.68, 1.246, 12.668], [4.782, 8.379, 12.572], [-0.45, 6.09, 12.55], [-1.403, 13.159, 12.565], [5.564, 3.846, 12.713], [4.48, 10.931, 12.645], [2.955, -0.176, 12.766], [2.271, 7.322, 12.679], [11.669, 13.871, 14.814], [9.08, 15.004, 15.02], [6.375, 15.825, 14.711], [10.834, 16.985, 14.921], [8.102, 17.953, 14.951], [5.414, 18.951, 14.873], [9.878, 20.107, 14.583], [7.196, 20.932, 14.982], [4.563, 22.069, 14.852], [9.069, 23.18, 14.85], [6.428, 24.091, 14.874], [3.841, 25.141, 14.872], [8.197, 26.174, 14.675], [7.243, 12.873, 14.983], [4.929, 12.328, 17.023], [9.48, 13.338, 17.078], [6.742, 14.402, 17.064], [11.309, 15.399, 17.078], [8.579, 16.449, 17.121], [5.871, 17.435, 17.055], [10.39, 18.504, 17.06], [7.706, 19.493, 17.111], [4.967, 20.504, 17.055], [9.532, 21.552, 17.008], [6.831, 22.579, 17.07], [4.132, 23.593, 17.07], [8.672, 24.642, 17.032], [5.99, 25.65, 17.09], [11.72, 13.867, 19.263], [9.02, 14.892, 19.263], [6.321, 15.917, 19.263], [10.843, 16.941, 19.263], [8.144, 17.966, 19.263], [5.444, 18.991, 19.263], [9.967, 20.016, 19.263], [7.267, 21.04, 19.263], [4.568, 22.065, 19.263], [9.09, 23.09, 19.263], [6.391, 24.115, 19.263], [3.691, 25.139, 19.263], [8.214, 26.164, 19.263], [7.197, 12.842, 19.263], [4.936, 12.33, 21.498], [9.458, 13.355, 21.498], [6.759, 14.379, 21.498], [11.282, 15.404, 21.498], [8.582, 16.429, 21.498], [5.882, 17.454, 21.498], [10.405, 18.478, 21.498], [7.706, 19.503, 21.498], [5.006, 20.528, 21.498], [9.529, 21.553, 21.498], [6.829, 22.577, 21.498], [4.129, 23.602, 21.498], [8.652, 24.627, 21.498], [5.952, 25.652, 21.498]]}, "structure_relaxed_by_DFT": {"cell_angstrom": [[7.222, 0.0, 0.0], [-1.683, 14.346, 0.0], [0.0, 0.0, 26.998]], "elements": ["W", "W", "Si", "Si", "W", "W", "Si", "Si", "W", "W", "W", "W", "Si", "Si", "W", "W", "W", "W", "Si", "Si", "W", "W", "Si", "Si", "W", "W", "W", "W", "Si", "Si", "W", "W", "W", "W", "Si", "Si", "W", "W", "Si", "Si", "W", "W", "W", "W", "Si", "Si", "W", "W", "W", "W", "Si", "Si", "W", "W", "Si", "Si", "W", "W", "W", "W", "Si", "Si", "W", "W", "W", "W", "W", "W", "W", "W", "W", "W", "W", "W", "W", "W", "W", "W", "W", "W", "W", "W", "W", "W", "W", "W", "W", "W", "W", "W", "W", "W", "W", "W", "W", "W", "W", "W", "W", "W", "W", "W", "W", "W", "W", "W", "W", "W", "W", "W", "W", "W", "W", "W", "W", "W", "W", "W", "W", "W"], "positions_angstrom": [[3.711, 0.291, 5.5], [2.869, 7.464, 5.5], [0.559, 3.776, 5.663], [-0.282, 10.949, 5.663], [6.443, 1.521, 5.99], [5.602, 8.694, 5.99], [4.192, 2.75, 5.598], [3.351, 9.923, 5.598], [0.414, 6.308, 5.789], [-0.427, 13.481, 5.789], [2.89, 4.861, 6.21], [2.048, 12.034, 6.21], [5.059, 6.233, 5.819], [4.217, 13.406, 5.819], [1.922, 1.857, 6.641], [1.081, 9.03, 6.641], [5.704, 4.172, 7.206], [4.862, 11.345, 7.206], [1.93, 6.823, 7.795], [1.088, 13.996, 7.795], [4.795, 1.151, 7.948], [3.953, 8.324, 7.948], [3.437, 3.334, 8.071], [2.595, 10.507, 8.071], [-0.639, 6.922, 8.001], [-1.481, 14.095, 8.001], [1.049, 4.452, 8.242], [0.208, 11.625, 8.242], [-0.186, 2.312, 8.461], [-1.028, 9.485, 8.461], [3.961, 5.775, 8.833], [3.12, 12.948, 8.833], [2.052, 1.674, 9.506], [1.223, 8.829, 9.495], [6.187, 5.203, 9.92], [5.332, 12.355, 9.887], [4.949, 3.01, 10.138], [4.103, 10.195, 10.085], [2.62, 4.065, 10.355], [1.728, 11.301, 10.263], [6.605, 0.537, 10.3], [5.884, 7.733, 10.352], [1.282, 6.24, 10.337], [0.353, 13.469, 10.345], [4.106, 0.66, 10.59], [3.336, 7.806, 10.466], [0.296, 3.373, 10.966], [-0.571, 10.5, 10.96], [4.118, 5.638, 11.631], [3.195, 12.798, 11.665], [0.995, 1.262, 12.116], [0.115, 8.568, 12.522], [3.133, 2.594, 12.547], [2.247, 9.896, 12.266], [1.814, 4.791, 12.822], [0.686, 11.679, 12.882], [5.689, 1.273, 12.674], [4.803, 8.395, 12.613], [-0.426, 6.079, 12.57], [-1.374, 13.163, 12.522], [5.569, 3.857, 12.724], [4.517, 10.932, 12.627], [2.967, -0.15, 12.778], [2.307, 7.324, 12.726], [11.664, 13.871, 14.796], [9.078, 15.016, 15.027], [6.354, 15.847, 14.715], [10.856, 16.991, 14.929], [8.102, 17.959, 14.967], [5.422, 18.958, 14.877], [9.899, 20.068, 14.591], [7.222, 20.939, 15.012], [4.562, 22.08, 14.847], [9.062, 23.187, 14.846], [6.409, 24.091, 14.856], [3.822, 25.145, 14.867], [8.211, 26.176, 14.695], [7.237, 12.876, 14.962], [4.934, 12.333, 17.007], [9.478, 13.342, 17.059], [6.741, 14.414, 17.041], [11.319, 15.394, 17.048], [8.581, 16.461, 17.113], [5.879, 17.442, 17.042], [10.389, 18.513, 17.045], [7.712, 19.5, 17.105], [4.962, 20.517, 17.026], [9.538, 21.561, 16.995], [6.828, 22.593, 17.055], [4.126, 23.601, 17.041], [8.66, 24.652, 17.022], [5.984, 25.658, 17.06], [11.721, 13.874, 19.241], [9.021, 14.899, 19.241], [6.321, 15.924, 19.241], [10.844, 16.949, 19.241], [8.145, 17.973, 19.241], [5.445, 18.998, 19.241], [9.968, 20.023, 19.241], [7.268, 21.048, 19.241], [4.568, 22.072, 19.241], [9.091, 23.097, 19.241], [6.392, 24.122, 19.241], [3.692, 25.146, 19.241], [8.215, 26.171, 19.241], [7.198, 12.85, 19.241], [4.936, 12.337, 21.477], [9.459, 13.362, 21.477], [6.76, 14.387, 21.477], [11.282, 15.411, 21.477], [8.583, 16.436, 21.477], [5.883, 17.461, 21.477], [10.406, 18.486, 21.477], [7.706, 19.51, 21.477], [5.007, 20.535, 21.477], [9.529, 21.56, 21.477], [6.83, 22.585, 21.477], [4.13, 23.609, 21.477], [8.653, 24.634, 21.477], [5.953, 25.659, 21.477]]}, "run_times": ["search of a film's placings with PET-MAD (120 atoms): 108 s on 16 vCPUs (AMD EPYC).", "r²SCAN+rVV10 relaxation of a slab, 5 runs (56 to 120 atoms): 53 to 481 s each on 16 vCPUs (AMD EPYC)."]}